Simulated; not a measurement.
{"material": "amorphous SiO₂/largely crystalline HfO₂ with an oxide layer of 75% Tb and 25% Y", "family": "dipole layers between amorphous silica and largely crystalline hafnia", "design": {"dopant": "Tb", "codopant": "Y", "share": 25}, "added_cations_1e14_per_cm2": {"Tb": 5.44, "Y": 1.81}, "method": "Learned potentials made this structure. NEP89 quenched the two films, and PET-MAD relaxed them, and then, with every mass set to 25 u, melted the middle of the stack at 5000 K, held it at 3200 K for 4.5 ps, cooled it to 1400 K in 9 ps and then to 100 K, and relaxed it. r²SCAN in our DFT code at 500 eV (PAW, Γ point, dipole correction) then relaxed it for up to 12 steps, towards 0.12 eV/Å. Atoms tagged 0 stayed where the potentials put them, and those tagged 2 moved as one body. The undoped stacks' and crystalline oxides' values were calculated beforehand in our DFT code, with the same PAW files. A threshold shift is the vacuum step of a blank, which is the same stack with a layer of HfO₂, less this stack's. The learned potential is poor for open 4f shells, so it melted Y in place of Tb, and only the DFT relaxation tells the two apart. There Tb is trivalent, with its 4f electrons held in the core, so their levels are left out of the gap.", "check_against_measurements": "This method missed its check: for six elements, differences between mean shifts were 0.32 V off, where 0.25 was allowed and predicting no change gives 0.44. That supports a large change's direction, and not its size. The other quantities are unchecked. No measured shift was compared for Tb. Measured with Y alone, in other stacks: −0.14 V for 0.1 nm of its oxide, and −0.22 V for 0.7 nm (Zheng et al., IEEE Transactions on Electron Devices, 2022).", "limits": "There is no silicon channel, gate metal or fixed charge, and the layer was put at the interface by hand. The potentials have no explicit long-range electrostatics. PET-MAD's energies favour large dipoles more than r²SCAN's do, so it probably exaggerates differences between layers. The slab's free faces can set its gap. The melt's height is fixed by an assumed volume for each oxide, which the added thickness mostly repeats.", "note": "This is one small glass. Its step scatters from glass to glass by 0.6 to 1.2 V, depending on the layer, so only the mean of many is a prediction. A state's shares are as our DFT code divides it among the atoms, and another division would give other shares.", "caution": "Some of these results are doubtful; see the notes after them.", "zero_of_the_shifts": "The blank only adds HfO₂ to HfO₂, which should shift nothing, yet its vacuum step lies 0.26 ± 0.05 V from that of the stack with no layer, for an unknown cause. So the zero of these shifts is unsure by about that much, and those from the blank were mostly more negative than the measured ones.", "threshold_shift_of_all_cells_V": {"mean": -0.45, "standard_error": 0.07, "cells": 126, "mean_from_the_stack_with_no_layer": -0.193}, "r2SCAN": {"vacuum_step_hafnia_less_silica_eV": -1.287, "slab_gap_eV": 3.92, "highest_filled_state_shares": {"O": 0.95, "Si": 0.02, "Hf": 0.0, "Tb": 0.02, "Y": 0.01}, "lowest_empty_state_shares": {"O": 0.4, "Si": 0.0, "Hf": 0.6, "Tb": 0.0, "Y": 0.0}, "threshold_shift_V": -0.083, "largest_force_left_eV_per_angstrom": 0.886, "dopants": {"Tb": {"effective_coordination_number": 5.42, "oxygen_bond_angstrom": 2.288, "share_of_its_oxygens_on_Si": 0.32, "share_of_its_oxygens_on_Hf": 0.68}, "Y": {"effective_coordination_number": 4.26, "oxygen_bond_angstrom": 2.219, "share_of_its_oxygens_on_Si": 0.5, "share_of_its_oxygens_on_Hf": 0.5}}, "Si_O_Si_bridges": 42, "oxygens_on_one_Si": 12, "O_O_bonds": 0}, "structure_from_the_learned_potentials": {"cell_angstrom": [10.5, 10.5, 29.0], "elements": "O O Si O O O O Si Si O O Si O O O Si O O Si Si Si O O Si O O O Si O O Si Si O O O O O Si Si O O O Si Si O O Si O O Si O O O O O O O O O Si O Si Si O O O O Si Si O O Si Hf O O O Hf Hf O O O Hf O Hf O Hf Hf O O Hf Hf O O O O Hf O O O O Hf Hf O Hf Hf O O O O O O O O O Hf Hf Hf Hf O O O O O Hf O O Hf O O O O Hf O O O Hf Hf O O O Hf O O O Tb Tb O O O Y Y O O O Tb O O Tb O Tb O O O Tb", "tags": "10001011101011000110110111110011001110110101000100010101111001010000100011221212111121222222212221121212211211221112122212211111111212221122122111111111111111111111", "positions_angstrom": [[1.533, 3.729, 14.348], [0.514, 7.755, 8.011], [7.578, 5.099, 6.05], [5.448, 2.96, 7.404], [1.882, 9.474, 12.222], [6.96, 9.418, 5.833], [1.402, 5.774, 12.679], [1.036, 2.316, 15.029], [2.917, 0.361, 9.556], [1.35, 4.02, 5.465], [4.027, 10.485, 13.376], [0.034, 3.964, 6.45], [1.555, 0.773, 10.406], [7.543, 9.917, 12.732], [3.249, 5.728, 5.696], [6.077, 6.374, 8.304], [7.47, 6.648, 5.476], [9.6, 6.603, 9.486], [0.743, 10.079, 11.243], [3.808, 7.034, 6.46], [5.584, 4.763, 10.665], [7.287, 4.186, 14.35], [5.039, 7.69, 5.631], [9.317, 8.024, 10.206], [10.255, 4.288, 11.289], [8.273, 9.075, 9.48], [9.963, 0.208, 11.969], [4.977, 6.906, 12.741], [6.71, 7.757, 7.737], [0.316, 5.029, 7.641], [7.995, 0.157, 9.191], [3.517, 9.557, 12.18], [4.504, 6.445, 7.834], [2.979, 3.756, 7.537], [2.813, 4.089, 18.209], [3.892, 10.366, 10.77], [1.438, 6.266, 15.389], [4.164, 3.02, 8.361], [0.976, 5.27, 14.168], [7.743, 0.918, 10.592], [4.05, 3.232, 5.213], [1.539, 5.798, 9.876], [5.555, 2.891, 5.798], [7.858, 8.322, 12.941], [9.461, 0.794, 8.644], [3.743, 1.508, 8.769], [9.966, 0.881, 7.114], [8.351, 1.895, 13.047], [0.534, 10.145, 6.802], [2.902, 4.169, 5.946], [2.411, 9.718, 8.541], [6.095, 6.115, 9.874], [6.595, 4.036, 5.286], [4.843, 5.452, 11.989], [0.008, 2.388, 6.838], [6.776, 3.91, 11.238], [4.118, 8.071, 12.054], [2.355, 3.692, 11.395], [4.444, 6.53, 14.217], [0.559, 6.25, 8.652], [9.084, 4.483, 5.884], [8.389, 0.656, 12.069], [1.488, 8.949, 7.455], [4.611, 3.881, 9.684], [8.576, 0.774, 6.304], [6.12, 1.372, 5.622], [6.996, 5.216, 7.585], [7.029, 0.372, 6.559], [1.254, 4.855, 11.264], [2.605, 8.134, 6.57], [6.599, 0.377, 8.183], [6.583, 7.89, 6.112], [1.663, 2.388, 18.327], [8.106, 9.144, 20.134], [6.413, 5.658, 23.779], [1.494, 0.41, 21.973], [4.163, 4.12, 19.713], [2.605, 9.157, 22.255], [0.083, 9.205, 19.391], [9.271, 3.909, 21.774], [8.342, 0.382, 18.008], [1.372, 5.612, 18.495], [8.105, 3.549, 17.964], [9.321, 3.824, 19.588], [3.971, 2.16, 23.743], [1.296, 9.069, 17.596], [0.019, 0.407, 23.36], [4.024, 0.411, 21.779], [9.22, 2.16, 23.734], [2.608, 2.16, 22.264], [7.855, 5.658, 22.251], [9.218, 5.663, 23.73], [6.415, 9.153, 23.779], [5.248, 5.817, 19.768], [1.162, 2.158, 23.787], [5.27, 0.405, 23.364], [4.022, 3.907, 21.78], [2.625, 7.251, 18.073], [9.843, 5.097, 14.362], [6.74, 3.906, 21.972], [3.976, 7.365, 19.642], [5.268, 7.405, 23.357], [10.305, 9.393, 16.368], [5.269, 3.906, 23.365], [7.857, 2.157, 22.257], [8.103, 5.565, 20.037], [0.061, 5.629, 19.949], [1.491, 3.908, 21.974], [1.63, 1.203, 14.048], [5.735, 3.388, 18.889], [9.269, 7.407, 21.768], [6.741, 0.407, 21.97], [0.263, 3.952, 17.98], [5.094, 5.452, 16.642], [6.701, 1.845, 18.091], [0.016, 3.908, 23.363], [6.864, 9.176, 18.206], [2.605, 5.66, 22.257], [1.161, 5.661, 23.781], [9.273, 0.412, 21.772], [0.138, 7.137, 17.857], [4.019, 7.406, 21.773], [6.414, 2.154, 23.783], [3.93, 0.439, 19.412], [8.064, 2.103, 20.109], [8.008, 7.526, 18.136], [9.406, 0.352, 19.716], [5.189, 8.033, 18.169], [2.719, 5.725, 20.147], [4.566, 1.282, 17.579], [3.051, 2.211, 20.023], [0.016, 7.408, 23.355], [5.933, 0.168, 19.298], [1.488, 7.408, 21.963], [3.971, 9.156, 23.73], [7.855, 9.157, 22.249], [8.511, 3.713, 15.829], [1.915, 2.061, 16.374], [6.739, 7.407, 21.962], [1.163, 9.155, 23.779], [9.388, 7.398, 19.597], [9.22, 9.159, 23.725], [3.97, 5.661, 23.735], [8.299, 5.574, 16.484], [5.218, 4.431, 14.73], [8.506, 3.992, 12.443], [4.195, 2.603, 14.357], [0.108, 2.017, 19.597], [9.963, 2.254, 15.433], [3.671, 0.737, 15.56], [3.007, 2.133, 12.633], [2.841, 9.23, 16.242], [6.518, 7.404, 12.895], [7.235, 2.055, 16.144], [3.849, 7.256, 16.186], [3.18, 9.175, 20.104], [0.216, 8.862, 10.334], [9.656, 7.066, 15.808], [8.763, 7.745, 11.716], [8.517, 0.121, 15.58], [2.07, 0.345, 18.368], [6.743, 9.683, 16.335], [8.598, 8.321, 14.37], [6.77, 5.549, 18.118]]}, "structure_after_r2SCAN": {"cell_angstrom": [10.5, 10.5, 29.0], "elements": "O O Si O O O O Si Si O O Si O O O Si O O Si Si Si O O Si O O O Si O O Si Si O O O O O Si Si O O O Si Si O O Si O O Si O O O O O O O O O Si O Si Si O O O O Si Si O O Si Hf O O O Hf Hf O O O Hf O Hf O Hf Hf O O Hf Hf O O O O Hf O O O O Hf Hf O Hf Hf O O O O O O O O O Hf Hf Hf Hf O O O O O Hf O O Hf O O O O Hf O O O Hf Hf O O O Hf O O O Tb Tb O O O Y Y O O O Tb O O Tb O Tb O O O Tb", "tags": "10001011101011000110110111110011001110110101000100010101111001010000100011221212111121222222212221121212211211221112122212211111111212221122122111111111111111111111", "positions_angstrom": [[1.607, 4.098, 14.582], [0.514, 7.755, 8.011], [7.578, 5.099, 6.05], [5.448, 2.96, 7.404], [1.801, 9.503, 12.192], [6.96, 9.418, 5.833], [1.438, 5.893, 12.585], [0.99, 2.542, 14.702], [2.861, 0.387, 9.535], [1.35, 4.02, 5.465], [3.996, 10.267, 13.388], [0.034, 3.964, 6.45], [1.475, 0.786, 10.349], [7.269, 9.88, 12.325], [3.249, 5.728, 5.696], [6.077, 6.374, 8.304], [7.47, 6.648, 5.476], [9.583, 6.607, 9.468], [0.66, 10.105, 11.212], [3.808, 7.034, 6.46], [5.645, 4.732, 10.615], [7.269, 4.343, 14.146], [5.039, 7.69, 5.631], [9.283, 8.024, 10.195], [10.34, 4.276, 11.264], [8.246, 9.111, 9.5], [9.821, 0.17, 11.892], [4.839, 6.912, 12.539], [6.71, 7.757, 7.737], [0.316, 5.029, 7.641], [7.989, 0.187, 9.168], [3.434, 9.496, 12.12], [4.504, 6.445, 7.834], [2.979, 3.756, 7.537], [2.652, 4.29, 17.83], [3.806, 10.485, 10.813], [1.35, 6.636, 15.249], [4.164, 3.02, 8.361], [0.964, 5.521, 14.098], [7.726, 1.072, 10.494], [4.05, 3.232, 5.213], [1.566, 5.83, 9.844], [5.555, 2.891, 5.798], [7.663, 8.377, 12.776], [9.461, 0.794, 8.644], [3.743, 1.508, 8.769], [9.966, 0.881, 7.114], [8.178, 1.727, 13.09], [0.534, 10.145, 6.802], [2.902, 4.169, 5.946], [2.411, 9.718, 8.541], [6.1, 6.122, 9.87], [6.595, 4.036, 5.286], [4.882, 5.377, 11.934], [0.008, 2.388, 6.838], [6.88, 3.896, 11.108], [3.995, 8.027, 11.735], [2.444, 3.778, 11.37], [4.189, 6.589, 13.959], [0.559, 6.25, 8.652], [9.084, 4.483, 5.884], [8.246, 0.617, 11.957], [1.488, 8.949, 7.455], [4.636, 3.857, 9.675], [8.576, 0.774, 6.304], [6.12, 1.372, 5.622], [6.996, 5.216, 7.585], [7.029, 0.372, 6.559], [1.312, 4.902, 11.238], [2.605, 8.134, 6.57], [6.599, 0.377, 8.183], [6.583, 7.89, 6.112], [1.53, 2.576, 17.898], [7.923, 9.378, 19.808], [6.245, 5.897, 23.451], [1.326, 0.649, 21.645], [3.976, 4.331, 19.377], [2.437, 9.396, 21.927], [-0.075, 9.457, 19.12], [9.102, 4.148, 21.447], [8.159, 0.587, 17.685], [1.216, 5.826, 18.112], [7.946, 3.827, 17.725], [9.205, 4.063, 19.265], [3.802, 2.399, 23.416], [1.185, 9.329, 17.323], [-0.15, 0.646, 23.032], [3.856, 0.65, 21.451], [9.051, 2.399, 23.407], [2.44, 2.399, 21.936], [7.686, 5.896, 21.923], [9.049, 5.902, 23.403], [6.246, 9.392, 23.452], [5.053, 6.028, 19.502], [0.993, 2.397, 23.459], [5.101, 0.644, 23.036], [3.853, 4.146, 21.452], [2.49, 7.454, 17.768], [9.829, 5.345, 14.194], [6.572, 4.145, 21.644], [3.809, 7.569, 19.327], [5.1, 7.644, 23.03], [10.201, 9.698, 16.103], [5.1, 4.145, 23.037], [7.688, 2.396, 21.929], [7.95, 5.865, 19.726], [-0.1, 5.818, 19.568], [1.323, 4.147, 21.646], [1.354, 1.701, 13.387], [5.615, 3.673, 18.646], [9.1, 7.646, 21.44], [6.573, 0.646, 21.642], [0.096, 4.166, 17.549], [4.986, 5.618, 16.325], [6.535, 2.108, 17.87], [-0.152, 4.147, 23.035], [6.668, 9.442, 17.891], [2.436, 5.899, 21.93], [0.992, 5.9, 23.453], [9.104, 0.651, 21.444], [0.015, 7.426, 17.595], [3.851, 7.644, 21.446], [6.245, 2.393, 23.456], [3.737, 0.684, 19.193], [7.891, 2.317, 19.789], [7.911, 7.864, 17.734], [9.254, 0.584, 19.385], [5.106, 8.157, 17.875], [2.528, 5.934, 19.806], [4.375, 1.632, 17.427], [2.848, 2.475, 19.73], [-0.152, 7.646, 23.027], [5.741, 0.367, 19.02], [1.319, 7.647, 21.635], [3.803, 9.395, 23.402], [7.686, 9.396, 21.922], [8.481, 3.973, 15.674], [1.795, 1.928, 16.004], [6.57, 7.646, 21.634], [0.994, 9.394, 23.452], [9.222, 7.653, 19.264], [9.052, 9.398, 23.397], [3.801, 5.9, 23.407], [8.199, 5.835, 16.243], [5.132, 4.504, 14.449], [8.571, 3.88, 12.384], [4.21, 2.571, 14.087], [-0.067, 2.255, 19.183], [9.889, 2.519, 15.1], [3.978, 0.784, 15.418], [3.156, 2.039, 12.299], [2.814, 9.491, 16.099], [6.351, 7.437, 12.78], [7.101, 2.346, 15.936], [3.703, 7.446, 15.889], [3.016, 9.38, 19.795], [0.185, 8.855, 10.318], [9.519, 7.365, 15.571], [8.689, 7.719, 11.689], [8.322, 0.45, 15.303], [1.903, 0.566, 18.184], [6.302, 10.155, 16.08], [8.312, 8.614, 14.231], [6.594, 5.844, 17.832]]}, "notes_on_the_results": {"known_limit": "Where our DFT code holds a lanthanide's 4f shell in the core, it uses pslibrary's PAW files with an added f projector. That projector was set by agreement with VASP, so a repeat in VASP isn't wholly independent. "}, "run_times": ["melt and quench of 2 cells with the learned potential PET-MAD, 64 runs (164 atoms): 2,499 to 4,549 s each on 4 vCPUs (AMD EPYC, Intel Xeon).", "r²SCAN relaxation in our DFT code, 127 runs (164 atoms): 147 to 1,082 s each on 16 vCPUs (AMD EPYC, Intel Xeon).", "HSE06 single point in our DFT code, 4 runs (164 atoms): 562 to 1,181 s each on 16 vCPUs (AMD EPYC, Intel Xeon)."]}